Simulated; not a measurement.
{"reaction": "SiMe3(NHSiMe3) + HF → SiMe3F + SiMe3(NH2)", "what": "Exchange of NHSiMe3 in hexamethyldisilazane (HMDS) with HF, in the gas", "ligands": {"Me": "methyl", "NHSiMe3": "trimethylsilylamido"}, "about": "Each species is calculated as one uncharged molecule in vacuum, in its lowest form found, whatever its form in a real solid, liquid or vapour. Molecules are chosen to fill series, and some have never been made.", "series": ["Exchange of X in SiMe3X with HF, in the gas", "Exchange of NHSiMe3 in SiMe3(NHSiMe3) with a co-reactant, in the gas"], "method": {"program": "The DFT code, in Gaussian basis sets, with all electrons and scalar relativity (X2C).", "structures": "Shapes, conformers and spins were searched with the learned potential OrbMol-v2. The lowest few of each spin were then relaxed in PBE0-D3(BJ), which also gave the harmonic vibrations. That used x2c-TZVPPall on C and H, and the energies' basis on other atoms.", "energies": "Single points on those structures, each with a search for lower electronic states, in x2c-TZVPPall (quadruple zeta from K on) with added diffuse functions, and with no counterpoise correction. Open shells are unrestricted, and so is a singlet where that lowers it. Each species has the spin that is lowest in ωB97M-V, which is the main method. ωB97M(2) is a double hybrid.", "CCSD(T)": "On restricted Hartree–Fock orbitals, in x2c-TZVPPall, plus MP2's change on going to x2c-QZVPPall with added diffuse functions. Hf to Hg instead have cc-pwCVTZ-PP and cc-pwCVQZ-PP, with core potentials. The valence is correlated, with any shells just under it, and the rest is frozen. It isn't extrapolated to a complete basis.", "thermal_terms": "An ideal gas at 1 bar, of rigid rotors with PBE0-D3(BJ)'s unscaled harmonic vibrations. The entropy of modes under about 100 cm⁻¹ is damped by Grimme's formula. Only one conformer counts, so entropies and free energies of floppy molecules are rough. All the methods share these terms, and the spin–orbit shift.", "charges_and_bond_orders": "Intrinsic charges and spin populations come from the DFT code's own form of intrinsic atomic orbitals, and bond orders are Wiberg–Mayer indices in similar orbitals.", "spin_orbit_coupling": "Only degenerate radicals' first-order lowering is counted, from their PBE0 orbitals, or for a free atom from the DFT code's built-in PBE atom."}, "check_against_measurements": "This reaction counts as unchecked, as the check had too few cases like it. On 30 measured exchange enthalpies (nearly all the mean, per ligand, of replacing all of a centre's halides, methyls or hydrides with HF or water), ωB97M-V is off by a mean of 5 kJ/mol (11%), and passes the marks that were set beforehand.", "check_of_the_search": "Of 139 random reactions that were searched again, with 2.5 times the effort and other random starts, 0 of 263 species and 2 of 32 saddles came out over 4 kJ/mol lower. The largest fall in a barrier was 41 kJ/mol (13%). The reaction enthalpies moved by a mean of 0.1 kJ/mol (0.04%). That leaves out 1 whose repeat hadn't ended.", "products_less_reactants": {"enthalpy_at_298_K_kJ_per_mol": {"ωB97M-V": -79.9, "PBE0-D3(BJ)": -73.8, "r²SCAN-D4": -85.1, "ωB97M(2)": -79.0, "CCSD(T)": -76.6}, "agreement": "The 5 values agree on its sign. They span 11 kJ/mol, or 14% of ωB97M-V's.", "its_parts_kJ_per_mol": {"ωB97M-V electronic energy": -81.9, "spin–orbit shift": 0.0, "PBE0-D3(BJ) zero-point energy": 5.9, "heating to 298 K": -3.9}, "PBE0-D3(BJ)_entropy_at_298_K_J_per_mol_K": 34, "ωB97M-V_Gibbs_energy_at_1_bar_kJ_per_mol": {"298 K": -90, "500 K": -98, "700 K": -107}, "D3(BJ)_dispersion's_part_of_PBE0's_value_kJ_per_mol": 16.3}, "barrier": {"path": "One step, in the reactant's spin, in which one molecule of the co-reactant binds to the centre, and passes a hydrogen to the leaving ligand's donor atom. No other mechanism was searched, and one may be faster. Any complex of the two reactants isn't calculated here. Where a Lewis acid meets a base such as NH3 or H2O, the barrier from their complex can be higher by 100 kJ/mol or more.", "search": "It's the lowest found in 24 tries with the learned potential OrbMol-v2, refined in PBE0-D3(BJ). Only the potential's own saddle, which lies close by, was followed downhill to both sides.", "check_against_measurements": "This kind of step is unchecked, as the check had no such case. A check on 9 measured activation energies (of β-hydride elimination from alkyls of B, Al and Ga, and of the decay of SiH4, Si2H6 and GeH4) missed its marks, as only 5 gave a saddle in PBE0. With ωB97M-V added for such saddles, 9 of the same cases give one, and ωB97M-V is off by a mean of 10 kJ/mol (6.3%), and most on Si2H6, whose saddle lies under its products. Its changes between like molecules are 83% off, and too few are clear for a verdict.", "from_the_separate_reactants_to_the_saddle_without_tunnelling": {"enthalpy_at_298_K_kJ_per_mol": {"ωB97M-V": 41.3, "PBE0-D3(BJ)": 40.6, "r²SCAN-D4": 33.4, "ωB97M(2)": 46.4, "CCSD(T)": 53.6}, "agreement": "The 5 values agree on its sign. They span 20 kJ/mol, or 49% of ωB97M-V's.", "its_parts_kJ_per_mol": {"ωB97M-V electronic energy": 38.2, "spin–orbit shift": 0.0, "PBE0-D3(BJ) zero-point energy": 10.0, "heating to 298 K": -6.9}, "PBE0-D3(BJ)_entropy_at_298_K_J_per_mol_K": -154, "ωB97M-V_Gibbs_energy_at_1_bar_kJ_per_mol": {"298 K": 87, "500 K": 120, "700 K": 153}, "D3(BJ)_dispersion's_part_of_PBE0's_value_kJ_per_mol": -9.2}, "saddle_in_PBE0-D3(BJ)": {"imaginary_wavenumber_cm⁻¹": 327, "breaking": [{"bond": "F–H", "length_Å": 1.404, "order": 0.19}, {"bond": "Si–N", "length_Å": 1.884, "order": 0.61}], "forming": [{"bond": "N–H", "length_Å": 1.095, "order": 0.65}, {"bond": "Si–F", "length_Å": 2.184, "order": 0.19}], "moving_hydrogen's_intrinsic_charge_e": 0.37, "centre's_intrinsic_charge_e": 1.32, "atoms_Å": "Si 0.000 0.000 0.000; C 0.723 0.479 -1.695; H 1.193 -0.397 -2.151; H 1.480 1.264 -1.643; H -0.055 0.814 -2.390; C 1.513 -0.468 0.985; H 1.266 -0.757 2.003; H 1.996 -1.310 0.479; H 2.245 0.343 1.002; C -1.263 -1.293 -0.469; H -1.401 -2.006 0.341; H -0.973 -1.811 -1.386; H -2.233 -0.821 -0.646; C 1.607 3.519 0.046; Si 0.151 3.080 1.120; C -1.081 4.481 1.146; C 0.667 2.582 2.830; N -0.743 1.678 0.425; H 1.308 3.723 -0.984; H 2.353 2.723 0.030; H 2.088 4.419 0.438; H -0.632 5.376 1.583; H -1.958 4.223 1.743; H -1.418 4.741 0.140; H -0.189 2.222 3.404; H 1.106 3.436 3.353; H 1.404 1.779 2.808; H -1.374 1.967 -0.315; F -1.087 -0.074 1.893; H -1.256 1.158 1.241"}}, "rates": {"method": "Transition-state theory for this one path, with no tunnelling or recrossing, for a free precursor molecule in 100 Pa of the co-reactant. It's capped where the step or its reverse would outrun the collisions of hard spheres 5 Å across. Where the two bind by over about 90 kJ/mol, most of the precursor can be held as their complex, and reacts more slowly than this. It's the forward rate alone, in the high-pressure limit, so a small molecule at a reactor's pressure can be far slower, and a surface far faster. The rates aren't checked against measurements, and an error of 10 kJ/mol changes one 8-fold at 300 °C. The methods share their entropies, whose error can be tenfold too, and isn't in the spread.", "200 °C": {"log10_of_the_rate_per_s": {"ωB97M-V": -2.7, "PBE0-D3(BJ)": -2.7, "r²SCAN-D4": -1.9, "ωB97M(2)": -3.3, "CCSD(T)": -4.1}, "spread_across_methods_in_powers_of_ten": 2.2, "in_ωB97M-V": {"set_by": "the saddle", "ΔH_kJ_per_mol": 39, "log10_of_the_prefactor_of_exp(−ΔH/RT)_per_s": 1.6}}, "300 °C": {"log10_of_the_rate_per_s": {"ωB97M-V": -1.9, "PBE0-D3(BJ)": -1.9, "r²SCAN-D4": -1.2, "ωB97M(2)": -2.4, "CCSD(T)": -3.0}, "spread_across_methods_in_powers_of_ten": 1.8, "in_ωB97M-V": {"set_by": "the saddle", "ΔH_kJ_per_mol": 38, "log10_of_the_prefactor_of_exp(−ΔH/RT)_per_s": 1.6}}, "400 °C": {"log10_of_the_rate_per_s": {"ωB97M-V": -1.4, "PBE0-D3(BJ)": -1.3, "r²SCAN-D4": -0.7, "ωB97M(2)": -1.7, "CCSD(T)": -2.3}, "spread_across_methods_in_powers_of_ten": 1.6, "in_ωB97M-V": {"set_by": "the saddle", "ΔH_kJ_per_mol": 38, "log10_of_the_prefactor_of_exp(−ΔH/RT)_per_s": 1.6}}}, "species": [{"species": "SiMe3(NHSiMe3)", "name": "hexamethyldisilazane (HMDS)", "formula": "C6H19NSi2", "spin": "singlet", "starts_relaxed": {"by the learned potential": 32, "by DFT, until clearly higher": 2}, "in_PBE0-D3(BJ)": {"bonds_to_the_centre": [{"ligand": "Me", "count": 3, "distances_Å": {"Si–C": 1.874}, "bond_order": 0.85, "relaxed_force_constant_N_per_m": 280, "ligand's_intrinsic_charge_e": -0.32}, {"ligand": "NHSiMe3", "count": 1, "distances_Å": {"Si–N": 1.733}, "bond_order": 0.86, "relaxed_force_constant_N_per_m": 394, "ligand's_intrinsic_charge_e": -0.37}], "angles_degrees": {"C–Si–C": [108, 109, 110], "C–Si–N": [108, 110, 112]}, "centre's_charge_e": {"intrinsic": 1.3, "Bader": 2.94}, "dipole_moment_D": 0.47, "highest_filled_level_eV": -6.8, "orbital_gap_eV": 6.47, "zero_point_energy_kJ_per_mol": 624.8, "entropy_at_298_K_J_per_mol_K": 520, "strongest_harmonic_infrared_bands_[cm⁻¹,km/mol]": [[857, 183], [867, 127], [947, 331], [1181, 253], [1273, 225]], "atoms_Å": "Si 0.000 0.000 0.000; C 0.710 0.277 -1.712; H 1.127 -0.645 -2.123; H 1.507 1.024 -1.689; H -0.061 0.635 -2.398; C 1.370 -0.615 1.118; H 0.992 -0.833 2.119; H 1.813 -1.529 0.716; H 2.173 0.120 1.216; C -1.372 -1.268 -0.102; H -1.780 -1.488 0.887; H -1.008 -2.204 -0.532; H -2.190 -0.913 -0.734; C 1.619 3.297 0.466; Si 0.067 2.828 1.403; C -1.168 4.233 1.353; C 0.532 2.477 3.183; N -0.678 1.454 0.655; H 1.390 3.550 -0.571; H 2.348 2.483 0.459; H 2.101 4.161 0.929; H -0.763 5.126 1.835; H -2.089 3.967 1.878; H -1.428 4.495 0.325; H -0.349 2.202 3.768; H 0.990 3.351 3.654; H 1.244 1.651 3.247; H -1.682 1.515 0.580"}}, {"species": "HF", "name": "hydrogen fluoride", "formula": "HF", "smiles": "F", "spin": "singlet"}, {"species": "SiMe3F", "name": "fluorotrimethylsilane", "formula": "C3H9FSi", "spin": "singlet", "starts_relaxed": {"by the learned potential": 16, "by DFT, until clearly higher": 1}, "in_PBE0-D3(BJ)": {"bonds_to_the_centre": [{"ligand": "Me", "count": 3, "distances_Å": {"Si–C": 1.86}, "bond_order": 0.87, "relaxed_force_constant_N_per_m": 297, "ligand's_intrinsic_charge_e": -0.3}, {"ligand": "F", "count": 1, "distances_Å": {"Si–F": 1.615}, "bond_order": 0.65, "relaxed_force_constant_N_per_m": 473, "ligand's_intrinsic_charge_e": -0.57}], "angles_degrees": {"C–Si–C": [112], "C–Si–F": [107]}, "centre's_charge_e": {"intrinsic": 1.48, "Bader": 2.98}, "dipole_moment_D": 1.84, "highest_filled_level_eV": -8.59, "orbital_gap_eV": 8.31, "zero_point_energy_kJ_per_mol": 297.4, "entropy_at_298_K_J_per_mol_K": 352, "strongest_harmonic_infrared_bands_[cm⁻¹,km/mol]": [[767, 56], [867, 258], [913, 175], [1279, 124], [3134, 46]], "atoms_Å": "Si 0.000 0.000 0.000; C 0.758 -0.578 -1.597; H 1.051 0.270 -2.221; H 0.049 -1.184 -2.166; H 1.647 -1.185 -1.412; C -0.429 -1.427 1.113; H 0.450 -2.041 1.320; H -0.827 -1.074 2.066; H -1.184 -2.067 0.650; C -1.467 1.104 -0.296; H -1.873 1.477 0.646; H -2.263 0.562 -0.813; H -1.193 1.964 -0.910; F 1.115 0.883 0.765"}}, {"species": "SiMe3(NH2)", "name": "aminotrimethylsilane", "formula": "C3H11NSi", "smiles": "C[Si](C)(C)N", "spin": "singlet"}], "run_times": ["search over shapes, conformers and spins, with the learned potential OrbMol-v2, 4 runs (2 to 28 atoms): 10 to 98 s each on 4 vCPUs (AMD EPYC).", "PBE0-D3(BJ) relaxations and vibrations, in the DFT code (28 atoms): 66 s on 16 vCPUs (AMD EPYC).", "single points in four functionals, with PBE0's charges and bond orders, in the DFT code, 2 runs (28 to 30 atoms): 66 to 70 s each on 16 vCPUs (AMD EPYC).", "PBE0-D3(BJ) relaxations and vibrations, in the DFT code, 3 runs (2 to 16 atoms): 4 to 46 s each on 4 vCPUs (AMD EPYC).", "single points in four functionals, with PBE0's charges and bond orders, in the DFT code, 3 runs (2 to 16 atoms): 9 to 68 s each on 4 vCPUs (AMD EPYC).", "CCSD(T) in a triple-zeta basis, and MP2 in a quadruple-zeta one, in the DFT code (28 atoms): 27 s on one H200.", "CCSD(T) in a triple-zeta basis, and MP2 in a quadruple-zeta one, in the DFT code (2 atoms): 3 s on 4 vCPUs (AMD EPYC).", "CCSD(T) in a triple-zeta basis, and MP2 in a quadruple-zeta one, in the DFT code, 2 runs (14 to 16 atoms): 22 to 29 s each on 16 vCPUs (AMD EPYC).", "search for the saddle point, with the learned potential OrbMol-v2 (30 atoms): 685 s on 4 vCPUs (AMD EPYC).", "PBE0-D3(BJ) saddle search and vibrations, in the DFT code (30 atoms): 75 s on 16 vCPUs (AMD EPYC).", "CCSD(T) in a triple-zeta basis, and MP2 in a quadruple-zeta one, in the DFT code (30 atoms): 37 s on one H100."]}